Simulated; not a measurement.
{"formula": "MnTiF6", "space_group": "Fm-3m", "property": "electronic permittivity and Born charges", "method": {"name": "HSE06 perturbation theory, with the ions held, on the structure from r²SCAN+U (U = 1.7 eV on Mn and 1.4 eV on Ti), in its magnetic order and averaged over that order's domains", "program": "dft", "known_error": "In our tests of HSE06 on 15 magnetic insulators, beside four in which it gave no value or didn't finish, the electronic permittivity was typically 6% from the measured one, and no crystal's mean error was much over 10%, except in two compounds of Eu, whose values were 20 and 51% too high."}, "notes": ["The indices and the reflectance, at normal incidence, hold well below the gap and above the vibrations, and the polarisability is by Clausius and Mossotti's relation.", "Tensors have x along a and y in the plane of a and b, and a Born tensor is that of the atom at its site's listed position, with a row for each direction of the field.", "The remaining notes are on the crystal's structure and ground state.", "In our tests on five chlorides and bromides, the gap in r²SCAN with a U was up to 1.5 eV too narrow. We have tested no fluoride, whose gap may be several eV too narrow.", "r²SCAN+U can choose the wrong magnetic order, or give one to a crystal that really has none."], "caution": "Some of these results are doubtful; see the notes after them.", "values": {"electronic_permittivity": 2.23, "refractive_index": 1.49, "principal_refractive_indices": [1.494, 1.494, 1.494], "birefringence": 0.0, "reflectance_below_the_gap": 0.039, "electronic_polarisability_Å3_per_formula_unit": 8.74, "electronic_permittivity_tensor": [[2.23, 0, 0], [0, 2.23, 0], [0, 0, 2.23]], "born_charges_e": [{"site": "Mn", "mean": 2.72}, {"site": "Ti", "mean": 4.74}, {"site": "F", "mean": -1.24, "tensor": [[-2.53, 0, 0], [0, -0.6, 0], [0, 0, -0.6]]}]}, "structure": {"cell": {"a": 7.951}, "sites": [["Mn", "4a", 0, 0, 0], ["Ti", "4b", 0.5, 0.5, 0.5], ["F", "24e", 0.2643, 0, 0]], "relaxed_in": "r²SCAN+U (U = 1.7 eV on Mn and 1.4 eV on Ti)", "starting_structure": "a calculated one from the Alexandria database"}, "ground_state": {"method": "r²SCAN+U", "program": "dft", "energy_above_hull_meV_per_atom": 5, "magnetic_order": "antiferromagnetic"}, "notes_on_the_results": {"notes": ["The structure's stability wasn't tested in HSE06. In r²SCAN+U a vibration at Γ is imaginary, at 34i cm⁻¹.", "The remaining notes are on the crystal's structure and ground state.", "The crystal lies 5 meV per atom above another structure of this formula, one from our own calculations in space group R-3."]}, "run_times": {"this_property": ["HSE06 single point (16 atoms, 25 k-points, spin-polarised): 16 s on 16 vCPUs (AMD EPYC).", "HSE06 DFPT permittivity and Born charges with their ground state (16 atoms, 25 k-points, further k-points of its own for the field's response, spin-polarised): 79 s on 32 vCPUs (AMD EPYC).", "Together these used 46 vCPU-minutes."]}}